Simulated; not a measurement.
{"formula": "RbTlIn2Br4", "space_group": "P2/m", "property": "band gap", "method": {"name": "HSE06, without phonons or spin–orbit coupling, but for the values that name the coupling", "program": "dft", "known_error": "In our tests on ten halides of Tl or Pb, HSE06 without spin–orbit coupling missed the measured gap by 0.3 eV on average, either way."}, "notes": ["The change that spin–orbit coupling makes to the gap is from HSE06 made self-consistent with it.", "In our tests on five halides of Tl or Pb, HSE06's gap with the coupling was 0.4 to 1.0 eV narrower than the measured one.", "Coordinates of k are in the reciprocal axes of the conventional cell."], "structure": {"cell": {"a": 8.121, "b": 4.706, "c": 8.143, "beta": 109.53}, "sites": [["Rb", "1a", 0, 0, 0], ["Tl", "1f", 0, 0.5, 0.5], ["In", "1e", 0.5, 0.5, 0], ["In", "1g", 0.5, 0, 0.5], ["Br", "2m", 0.2538, 0, 0.7492], ["Br", "2n", 0.2561, 0.5, 0.2543]], "relaxed_in": "r²SCAN+rVV10", "starting_structure": "a calculated one from the Alexandria database"}, "values": {"band_gap_eV": 2.5, "gap_type": "indirect, but nearly direct", "valence_top_at": "zone-boundary point k = (0.5, 0.5, −0.5)", "conduction_bottom_at": "Γ", "least_direct_gap_eV": 2.51, "least_direct_gap_at": "zone-boundary point k = (0.5, 0.5, −0.5)", "band_gap_with_spin_orbit_eV": 2.32, "least_direct_gap_with_spin_orbit_eV": 2.34}, "ground_state": {"method": "r²SCAN+rVV10", "program": "dft", "energy_above_hull_meV_per_atom": 62, "band_gap_eV": 2.07, "band_gap_with_spin_orbit_eV": 1.9, "magnetic_order": "none"}, "run_times": {"this_property": ["HSE06 single point with band energies (8 atoms, 45 k-points, bands at 7 k-points): 16 s on 16 vCPUs (Intel Xeon).", "HSE06 single point (8 atoms, 12 k-points): 6 s on 16 vCPUs (Intel Xeon).", "HSE06+SOC single point (8 atoms, 12 k-points): 37 s on 16 vCPUs (Intel Xeon).", "Together these used 16 vCPU-minutes."]}}